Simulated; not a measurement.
{"formula": "YNiRuGa2", "space_group": "I-4m2", "property": "relaxed structure and formation energy", "method": {"name": "r²SCAN", "program": "dft", "known_error": "On alloys and other crystals with few anions or none in our tests, it missed measured formation enthalpies by 0.05 eV per atom and volumes by 1.5% on average. Its competing phases and elements may have used any of our builds. Put on one zero, their energies agreed within 0.13 meV per atom in nine of ten, but about one magnetic run in fifty ended in another state."}, "notes": ["A learned potential took the relaxation's first steps, and DFT finished it. No distortion of lower symmetry was looked for, except any that an order of spins or orbitals brings, so the crystal may be unstable against one.", "The hull is built from a list of measured and predicted phases of these elements, in the same method. Most of those were relaxed by a learned potential and then loosely by DFT, which in a few left the potential's cell as it was.", "In our tests the cohesive energies of 22 transition metals missed by 0.4 eV per atom on average, and a compound carries its elements' errors in proportion.", "The states at the Fermi level are averaged over about 0.1 eV.", "Our list of phases has no other structure of this formula, so none was compared."], "values": {"formation_energy_eV_per_atom": -0.55, "energy_above_hull_meV_per_atom": 23, "cohesive_energy_eV_per_atom": 4.7, "band_gap_eV": 0.0, "states_at_fermi_level_per_eV_per_atom": 0.52, "unenhanced_sommerfeld_coefficient_mJ_per_K2_per_mol_of_atoms": 1.23, "density_g_per_cm3": 7.6, "volume_Å3_per_atom": 16.97, "magnetic_order": "none", "dimensions_of_bonding": 3, "is_polar": false, "nearest_neighbours_Å": {"Ni–Ga": 2.4, "Ru–Ga": 2.4, "Y–Ga": 3.18}, "neighbours": {"Y": "8 Ga at 3.18 Å, 4 Ni at 3.23 Å and 4 Ru at 3.23 Å", "Ni": "4 Ga at 2.40 Å, 4 Ru at 2.92 Å and 4 Y at 3.23 Å [distorted cuboctahedron]", "Ru": "4 Ga at 2.40 Å, 4 Ni at 2.92 Å and 4 Y at 3.23 Å [distorted cuboctahedron]", "Ga": "2 Ni at 2.40 Å, 2 Ru at 2.40 Å, 1 Ga at 2.54 Å and 4 Y at 3.18 Å"}, "lowest_mixture_of_other_formulas": [{"formula": "YNi3Ga2", "space_group": "P-62m", "share_of_atoms": 0.4, "formation_energy_eV_per_atom": -0.566, "structure_is_by_analogy": true}, {"formula": "Y2Ru5Ga9", "space_group": "I4/mmm", "share_of_atoms": 0.305, "formation_energy_eV_per_atom": -0.569, "structure_is_by_analogy": true}, {"formula": "YRuGa", "space_group": "Pnma", "share_of_atoms": 0.286, "formation_energy_eV_per_atom": -0.606, "structure_is_from": "OQMD"}, {"formula": "Ru", "share_of_atoms": 0.009}], "energy_above_that_mixture_meV_per_atom": 23}, "structure": {"cell": {"a": 4.128, "c": 9.959}, "sites": [["Y", "2a", 0, 0, 0], ["Ni", "2c", 0, 0.5, 0.25], ["Ru", "2d", 0, 0.5, 0.75], ["Ga", "4e", 0, 0, 0.3726]], "relaxed_in": "r²SCAN", "before_relaxation": {"source": "a calculated one from the Alexandria database", "space_group": "I-4m2", "cell": {"a": 4.137, "c": 10.158}, "sites": [["Y", "2a", 0, 0, 0], ["Ni", "2c", 0, 0.5, 0.25], ["Ru", "2d", 0, 0.5, 0.75], ["Ga", "4e", 0, 0, 0.3747]]}}, "notes_on_the_results": {"notes": ["The formation energy is relative to hcp Y (ferromagnetic in r²SCAN, unlike the real metal; the moments lower that metal by about 40 meV per Y atom), ferromagnetic fcc Ni, hcp Ru and α-Ga.", "The YNi₃Ga₂ in the mixture lies 14 meV per atom below a measured form, which is in space group P6/mmm (COD 1523637).", "No lower state came from starting with parallel or opposed spins."]}, "run_times": {"relaxation_and_ground_state": ["The learned potential PET-OMat, first guess at the structure, which DFT may not use (5 atoms): 7 s on 4 vCPUs (AMD EPYC).", "r²SCAN single point, 11 runs: from 8 s (5 atoms, 400 k-points, light settings) to 37 s (10 atoms, 216 k-points, spin-polarised, light settings) on 4 vCPUs (AMD EPYC), summing to 2.7 min.", "r²SCAN single point (10 atoms, 256 k-points, spin-polarised, light settings): 19 s on 16 vCPUs (AMD EPYC).", "r²SCAN relaxation (5 atoms, 512 k-points, 5 steps): 17 s on 4 vCPUs (AMD EPYC).", "r²SCAN single point with band energies (5 atoms, 512 k-points, bands at 284 k-points): 25 s on 4 vCPUs (AMD EPYC).", "Together these used 19 vCPU-minutes."]}}